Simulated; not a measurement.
{"series": "Responses to fields and strains: Fluorite oxides with 4 Lu on cation sites and 2 anion vacancies, in a cell of 32 formula units, stress-free", "what_changes": "the host", "about": "These values are gathered from the members' own records, and the series may have further members that aren't given here. A pair of members is compared in the methods that have both. The methods disagree on it if two put it in opposite orders, each by more than any stated margin, and it's otherwise too close to tell if one is within that margin. Signs are counted likewise. A percentage is null where the mean size is within the margin. Agreement between methods doesn't show that they're right.", "quantities": [{"quantity": "the polar phase's mean static permittivity", "methods_and_checks": ["DFT, for one domain at 0 K, from structures that the learned potential PET-MAD proposed. Each functional has its own relaxations. Against measurements, the static permittivity of stress-free cells in r²SCAN+rVV10 had errors of −31 to +145% (8 values) in HfO2 and its alloys and −11 to +27% (6 values) in ZrO2 and its alloys."], "members": [{"member": "Hf0.5Zr0.5O2", "r²SCAN+rVV10": 24.1, "r²SCAN": 24.7, "PBEsol": 25.8, "LDA": 24.9, "HSE06": 24.0}, {"member": "HfO2", "r²SCAN+rVV10": 21.9, "r²SCAN": 22.1, "PBEsol": 23.6, "LDA": 22.7, "HSE06": 21.7}, {"member": "ZrO2", "note": "In LDA and HSE06 the polar cell lies 25 to 26% of the way from the pure phase to the tetragonal phase, so its piezoelectric constants can be far from an undistorted one's. The polar phase's atoms moved further after its cell was relaxed, which leaves a stress of 0.3 GPa in LDA.", "r²SCAN+rVV10": 29.7, "r²SCAN": 29.0, "PBEsol": 29.8, "LDA": 36.0, "HSE06": 28.1}], "agreement": {"margin": 0.3, "all methods": {"on_each_member's_sign": {"agree": 3, "disagree": 0}, "on_each_pair's_order": {"agree": 3, "disagree": 0}}, "r²SCAN against r²SCAN+rVV10": {"on_each_member's_sign": {"agree": 3, "disagree": 0}, "on_each_pair's_order": {"agree": 3, "disagree": 0}, "mean_difference": 0.0333, "mean_absolute_difference_as_percent_of_the_mean_size": 2.0, "mean_absolute_difference_in_changes_between_members_as_percent_of_their_mean_size": 16.7}, "PBEsol against r²SCAN+rVV10": {"on_each_member's_sign": {"agree": 3, "disagree": 0}, "on_each_pair's_order": {"agree": 3, "disagree": 0}, "mean_difference": 1.17, "mean_absolute_difference_as_percent_of_the_mean_size": 4.6, "mean_absolute_difference_in_changes_between_members_as_percent_of_their_mean_size": 20.5}, "LDA against r²SCAN+rVV10": {"on_each_member's_sign": {"agree": 3, "disagree": 0}, "on_each_pair's_order": {"agree": 3, "disagree": 0}, "mean_difference": 2.63, "mean_absolute_difference_as_percent_of_the_mean_size": 10.4, "mean_absolute_difference_in_changes_between_members_as_percent_of_their_mean_size": 70.5}, "HSE06 against r²SCAN+rVV10": {"on_each_member's_sign": {"agree": 3, "disagree": 0}, "on_each_pair's_order": {"agree": 3, "disagree": 0}, "mean_difference": -0.633, "mean_absolute_difference_as_percent_of_the_mean_size": 2.5, "mean_absolute_difference_in_changes_between_members_as_percent_of_their_mean_size": 19.2}}}, {"quantity": "the polar phase's e33, in C/m²", "methods_and_checks": ["DFT, for one domain at 0 K, from structures that the learned potential PET-MAD proposed. Each functional has its own relaxations. Signs are for an axis along the polarisation, as counted from the fluorite structure. This quantity wasn't checked against measurements in HfO2 or ZrO2."], "members": [{"member": "Hf0.5Zr0.5O2", "r²SCAN": -0.47, "PBEsol": -0.55, "LDA": -0.71, "HSE06": -0.38}, {"member": "HfO2", "r²SCAN": -0.6, "PBEsol": -0.54, "LDA": -0.71, "HSE06": -0.52}, {"member": "ZrO2", "note": "In LDA and HSE06 the polar cell lies 25 to 26% of the way from the pure phase to the tetragonal phase, so its piezoelectric constants can be far from an undistorted one's. The polar phase's atoms moved further after its cell was relaxed, which leaves a stress of 0.3 GPa in LDA.", "r²SCAN": -0.39, "PBEsol": -0.51, "LDA": 1.19, "HSE06": -0.24}]}, {"quantity": "the polar phase's d33 with its plane clamped, in pm/V", "methods_and_checks": ["DFT, for one domain at 0 K, from structures that the learned potential PET-MAD proposed. Each functional has its own relaxations. Signs are for an axis along the polarisation, as counted from the fluorite structure. This quantity wasn't checked against measurements in HfO2 or ZrO2."], "members": [{"member": "Hf0.5Zr0.5O2", "r²SCAN": -1.07, "PBEsol": -1.33, "LDA": -1.63, "HSE06": -0.77}, {"member": "HfO2", "r²SCAN": -1.41, "PBEsol": -1.17, "LDA": -1.63, "HSE06": -1.14}, {"member": "ZrO2", "note": "In LDA and HSE06 the polar cell lies 25 to 26% of the way from the pure phase to the tetragonal phase, so its piezoelectric constants can be far from an undistorted one's. The polar phase's softest strain has a modulus of 38 GPa in r²SCAN+rVV10, 49 GPa in r²SCAN, 47 GPa in PBEsol, 29 GPa in LDA and 50 GPa in HSE06, so the constants d that involve it are uncertain. The polar phase's atoms moved further after its cell was relaxed, which leaves a stress of 0.3 GPa in LDA.", "r²SCAN": -0.95, "PBEsol": -1.37, "LDA": 7.18, "HSE06": -0.56}]}, {"quantity": "the tetragonal phase's mean static permittivity", "methods_and_checks": ["DFT, for one domain at 0 K, from structures that the learned potential PET-MAD proposed. Each functional has its own relaxations. Against measurements, the static permittivity of stress-free cells in r²SCAN+rVV10 had errors of −31 to +145% (8 values) in HfO2 and its alloys and −11 to +27% (6 values) in ZrO2 and its alloys."], "members": [{"member": "Hf0.5Zr0.5O2", "note": "In PBEsol the tetragonal cell has distorted with the cell's own period, and only 76% of the Hf and Zr that could have eight bonds keep them. That can halve its permittivity.", "r²SCAN+rVV10": 30.8, "r²SCAN": 32.6, "PBEsol": 33.1, "LDA": 30.6, "HSE06": 31.1}, {"member": "HfO2", "note": "In r²SCAN+rVV10, r²SCAN, PBEsol and HSE06 the tetragonal cell has distorted with the cell's own period, and only 14 to 71% of the Hf and Zr that could have eight bonds keep them. That can halve its permittivity.", "r²SCAN+rVV10": 36.0, "r²SCAN": 24.7, "PBEsol": 39.3, "LDA": 36.9, "HSE06": 24.7}, {"member": "ZrO2", "r²SCAN+rVV10": 33.7, "r²SCAN": 35.7, "PBEsol": 36.4, "LDA": 32.6, "HSE06": 33.9}], "agreement": {"margin": 0.3, "all methods": {"on_each_member's_sign": {"agree": 3, "disagree": 0}, "on_each_pair's_order": {"agree": 1, "disagree": 2}}, "r²SCAN against r²SCAN+rVV10": {"on_each_member's_sign": {"agree": 3, "disagree": 0}, "on_each_pair's_order": {"agree": 1, "disagree": 2}, "mean_difference": -2.5, "mean_absolute_difference_as_percent_of_the_mean_size": 15.0, "mean_absolute_difference_in_changes_between_members_as_percent_of_their_mean_size": 255.8}, "PBEsol against r²SCAN+rVV10": {"on_each_member's_sign": {"agree": 3, "disagree": 0}, "on_each_pair's_order": {"agree": 3, "disagree": 0}, "mean_difference": 2.77, "mean_absolute_difference_as_percent_of_the_mean_size": 8.3, "mean_absolute_difference_in_changes_between_members_as_percent_of_their_mean_size": 19.2}, "LDA against r²SCAN+rVV10": {"on_each_member's_sign": {"agree": 3, "disagree": 0}, "on_each_pair's_order": {"agree": 3, "disagree": 0}, "mean_difference": -0.133, "mean_absolute_difference_as_percent_of_the_mean_size": 2.2, "mean_absolute_difference_in_changes_between_members_as_percent_of_their_mean_size": 38.5}, "HSE06 against r²SCAN+rVV10": {"on_each_member's_sign": {"agree": 3, "disagree": 0}, "on_each_pair's_order": {"agree": 1, "disagree": 2}, "mean_difference": -3.6, "mean_absolute_difference_as_percent_of_the_mean_size": 11.7, "mean_absolute_difference_in_changes_between_members_as_percent_of_their_mean_size": 223.1}}}, {"quantity": "the monoclinic phase's mean static permittivity", "methods_and_checks": ["DFT, for one domain at 0 K, from structures that the learned potential PET-MAD proposed. Each functional has its own relaxations. Against measurements, the static permittivity of stress-free cells in r²SCAN+rVV10 had errors of −31 to +145% (8 values) in HfO2 and its alloys and −11 to +27% (6 values) in ZrO2 and its alloys."], "members": [{"member": "Hf0.5Zr0.5O2", "r²SCAN+rVV10": 17.4, "r²SCAN": 17.9, "PBEsol": 18.4, "LDA": 17.4, "HSE06": 17.3}, {"member": "HfO2", "r²SCAN+rVV10": 16.4, "r²SCAN": 16.8, "PBEsol": 17.4, "LDA": 16.6, "HSE06": 16.3}, {"member": "ZrO2", "r²SCAN+rVV10": 18.7, "r²SCAN": 19.1, "PBEsol": 19.6, "LDA": 18.4, "HSE06": 18.5}], "agreement": {"margin": 0.2, "all methods": {"on_each_member's_sign": {"agree": 3, "disagree": 0}, "on_each_pair's_order": {"agree": 3, "disagree": 0}}, "r²SCAN against r²SCAN+rVV10": {"on_each_member's_sign": {"agree": 3, "disagree": 0}, "on_each_pair's_order": {"agree": 3, "disagree": 0}, "mean_difference": 0.433, "mean_absolute_difference_as_percent_of_the_mean_size": 2.5, "mean_absolute_difference_in_changes_between_members_as_percent_of_their_mean_size": 4.3}, "PBEsol against r²SCAN+rVV10": {"on_each_member's_sign": {"agree": 3, "disagree": 0}, "on_each_pair's_order": {"agree": 3, "disagree": 0}, "mean_difference": 0.967, "mean_absolute_difference_as_percent_of_the_mean_size": 5.5, "mean_absolute_difference_in_changes_between_members_as_percent_of_their_mean_size": 4.3}, "LDA against r²SCAN+rVV10": {"on_each_member's_sign": {"agree": 3, "disagree": 0}, "on_each_pair's_order": {"agree": 3, "disagree": 0}, "mean_difference": -0.0333, "mean_absolute_difference_as_percent_of_the_mean_size": 1.0, "mean_absolute_difference_in_changes_between_members_as_percent_of_their_mean_size": 21.7}, "HSE06 against r²SCAN+rVV10": {"on_each_member's_sign": {"agree": 3, "disagree": 0}, "on_each_pair's_order": {"agree": 3, "disagree": 0}, "mean_difference": -0.133, "mean_absolute_difference_as_percent_of_the_mean_size": 0.8, "mean_absolute_difference_in_changes_between_members_as_percent_of_their_mean_size": 4.3}}}]}